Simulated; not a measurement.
{"subject": "A step of wet etching: the Si–N bond of Si(NH₂)₂(OH)–N(SiH₃)₂, attacked in water by OH⁻ with N(CH₃)₄⁺, with 3 further water molecules", "context": "The cluster is a free molecule that stands for one site of silicon nitride, with no lattice to hold it. The etchant is met in concentrated TMAH. Clusters and etchants are crossed systematically, so this needn't be a workable etch, and one step's rate isn't a film's etch rate.", "cluster_smiles": "N[Si:1](N)(O)[N:2]([SiH3])[SiH3]", "etchant_smiles": "[OH-:3].C[N+](C)(C)C", "numbered_atoms": "1 is the centre, 2 leaves it, and 3 or an atom like it attacks. Protons on N, O, S and halogens are free to move, so the names are of the starting forms.", "total_charge": 0, "method": {"search": "A learned potential (OrbMol-v2), with a correction for the solvent that we fitted to DFT, searched at random for the complexes, intermediates and saddles, with protons passing directly or by way of the other molecules. It kept only paths on which the named etchant breaks the named bond, though a water may bind the centre too, and which leave the cluster's other bonds whole. So an attack by another of the molecules, on another bond or on a capping group may be faster. Most of that search ran on a quicker network that we taught to copy the potential, which then refined the lowest. All structures are closed shells, so no path by way of radicals, or of the solid's own electrons and holes, was searched.", "structures_and_vibrations": "B3LYP-D4 in PySCF, in a C-PCM continuum of water with SMD's radii (but at least 2 Å for metals), then converged the lowest candidates, followed each saddle downhill to both its ends by relaxations in short steps, and gave the vibrations, by differences of its forces. Its basis is def2-SVP on H to F, and def2-TZVP on heavier atoms without the main groups' f functions, with diffuse functions on N, chalcogens and halogens. Every structure, vibration and energy here is from DFT or beyond. ", "energies": "Final energies are single points by PySCF, in the def2-TZVPD basis with density fitting, in SMD's continuum of water at 25 °C, with SMD18's radii for Br and I and at least 2 Å for each metal. Elements past Kr have def2's scalar-relativistic core potentials, and there is no other relativity, no spin–orbit coupling and no counterpoise correction. The second continuum is C-PCM, with 1.2 times the van der Waals radii (1.32 Å for H, and at least 2.4 Å for metals) and no surface tensions. The values in a vacuum are on the same structures. There most ions with two or more negative charges don't bind their last electrons, which only the basis holds in. CCSD(T) is a composite estimate of its basis limit in a vacuum, with ωB97M-V's solvation energy added: Hartree–Fock in quadruple zeta, MP2's correlation extrapolated from triple and quadruple zeta (both by PySCF), and Psi4's DLPNO-CCSD(T) less its local MP2 in triple zeta, with its normal cut-offs, but for a tight one on pairs and looser ones on triples. The bases are jun-cc-pV(n+d)Z for H, B to F and Al to Cl, cc-pwCVnZ for the d block, and aug-cc-pwCVnZ less its highest diffuse shell for the heavier p block, with core potentials from Cu on. The d block's outer cores and the heavier p block's d shells are correlated, and other cores are frozen. On 14 small reactions of ours, the local approximation was 0.014 eV (0.6% of their mean size) from canonical CCSD(T) on average, and at most 0.04 eV (3%), and bound every complex a little too weakly.", "charges_and_bond_orders": "Charges, Wiberg's bond orders (both in intrinsic atomic orbitals) and frontier levels are ωB97M-V's in SMD. Atoms are numbered by their lines in that point's own structure, and angles are in degrees.", "free_energies": "A free energy adds to each method's energy the zero-point and thermal terms of a rigid rotor and harmonic oscillator, with Grimme's free-rotor entropy for soft modes, at 1 mol/L. Each state is the lowest arrangement that was found for it, with no symmetry number or entropy of conformers, so values are for one bond. Changes of conformer and of hydrogen bonds, the moves of protons away from an intermediate's centre or within the reactants' and products' complexes, and a metal's uptake of water are all taken to be fast.", "barriers_and_rates": "The barrier is the largest rise in free energy along the path, from the separate reactants, their complex, or any intermediate that is reached before that rise's top. B3LYP-D4, with estimated thermal terms, judges which minima off the path are so reached. But where such a minimum seemed deep enough to raise the barrier, and its way in lay within about 30 kJ/mol of that top, ωB97M-V at 25 °C settles it for all methods. Every method's barrier is along the path that is lowest by ωB97M-V, which needn't be its own lowest. Rates are Eyring's, with no tunnelling or recrossing. The continuum is that of pure water at 25 °C at every temperature, which is a rough stand-in for a hot or concentrated bath, and its own entropy is counted in the energy. Bringing molecules together costs a gas's entropy here, so a barrier from the separate reactants probably grows too fast with temperature, by roughly 15 kJ/mol in 100 K, and these rates give no reliable activation energy."}, "known_errors": "These calculations missed their check against measurements, in every method. On 31 measured rates of molecules in water, ωB97M-V's barriers are 13 kJ/mol (17%) off on average, which is over a hundredfold in rate. It orders 49 of 53 clearly different pairs of molecules' rates rightly, but its differences are about as far off as the measured ones are large. Against 19 etch rates of Si, Ge and their compounds, each taken as one site's barrier, it's 27 kJ/mol (30%) off, and orders only 16 of 21 clear pairs rightly, so it doesn't predict selectivities. Its 22 activation energies are 30 kJ/mol (51%) too low on average. No molecule tested an oxidation, fluoride's attack on Si, or any bond of Si or Ge but Si–O, and nothing tested HfO₂, ZrO₂, a low-k film or any III–V compound but AlN. For Si–N bonds, ωB97M-V's barriers are 38 kJ/mol (40%) too low on average against six etch rates of silicon nitride, and they wrongly make it faster than silica in dilute HF. Water's own path also runs in such a bath, so a barrier above water's doesn't mean that this etchant slows the step. In our own tests, three new searches in place of the one, with an earlier and less thorough way of following them up, moved 102 barriers by 4 kJ/mol (6%) on average, 13 of them by over 10, and by at most 26. Converging and vibrating the structures again in a triple-zeta basis on every atom moved 21 smaller cases' barriers by 1.2 kJ/mol (1.4%) on average, and by at most 4. The forces leave out the grid's response. Adding it, on a finer grid, moved 34 structures' free energies by 0.3 kJ/mol on average (0.4% of a typical barrier), and by at most 3.", "separate_reactants": {"about": "The zero of every level is the cluster alone at 1 mol/L, and the etchant together with its waters at 1 mol/L, each in the continuum. That leaves out the coming together of C₄H₁₂N⁺ and OH⁻ from a dilute bath, whose free energy is +6 kJ/mol by ωB97M-V at 1 mol/L, from three waters round each.", "cluster": {"centre": "Si2", "centre's_charge": 1.79, "centre's_neighbours": [{"atoms": "Si2–N5", "group": "N(Si)(Si), which leaves", "length_ang": 1.739, "bond_order": 0.7, "charge": -1.34, "hydrogen_bonds_accepted": 0}, {"atoms": "Si2–N1", "group": "NH₂", "length_ang": 1.707, "bond_order": 0.82, "charge": -1.05, "hydrogen_bonds_accepted": 0, "angle_from_the_leaving_atom": 119}, {"atoms": "Si2–N3", "group": "NH₂", "length_ang": 1.704, "bond_order": 0.83, "charge": -1.05, "hydrogen_bonds_accepted": 0, "angle_from_the_leaving_atom": 107}, {"atoms": "Si2–O4", "group": "OH", "length_ang": 1.661, "bond_order": 0.71, "charge": -0.91, "hydrogen_bonds_accepted": 0, "angle_from_the_leaving_atom": 101}], "highest_filled_eV": -9.498, "lowest_empty_eV": 0.801}, "etchant_with_its_waters": {"molecules": "C₄H₁₂N⁺ + OH⁻ + 3 H₂O", "highest_filled_eV": -9.823}}, "mechanism": "associative: the centre takes a new group, and the bond breaks afterwards", "lowest_path_found": [{"point": "the reactants' complex", "molecules": "Si₃H₁₀N₃O⁻ + C₄H₁₂N⁺ + 4 H₂O", "free_energy_at_25_C_kJ_per_mol": {"ωB97M-V": -7.9, "PBE0-D3(BJ)": -13.7, "r²SCAN-D4": -12.1, "LC-ωPBE-D3(BJ)": -8.0, "ωB97M-V in C-PCM": -4.8}, "energy_without_thermal_terms_by_ωB97M-V_kJ_per_mol": -83.6, "centre": "Si2", "centre's_charge": 1.74, "centre's_neighbours": [{"atoms": "Si2–N5", "group": "N(Si)(Si), which leaves", "length_ang": 1.767, "bond_order": 0.66, "charge": -1.34, "hydrogen_bonds_accepted": 0}, {"atoms": "Si2–N1", "group": "NH₂", "length_ang": 1.747, "bond_order": 0.73, "charge": -1.02, "hydrogen_bonds_accepted": 1, "angle_from_the_leaving_atom": 112}, {"atoms": "Si2–N3", "group": "NH₂", "length_ang": 1.746, "bond_order": 0.73, "charge": -1.01, "hydrogen_bonds_accepted": 1, "angle_from_the_leaving_atom": 108}, {"atoms": "Si2–O4", "group": "O", "length_ang": 1.59, "bond_order": 0.97, "charge": -1.05, "hydrogen_bonds_accepted": 2, "angle_from_the_leaving_atom": 108}], "imaginary_modes_counted_as_real_per_cm": ["38i"]}, {"point": "saddle 1", "what": "Between the two ends of its descents, Si2–O8 forms and H42 moves from O8 to O4.", "unstable_mode_per_cm": "134i", "that_mode_mostly_changes": ["Si2–O8"], "free_energy_at_25_C_kJ_per_mol": {"ωB97M-V": 48.6, "PBE0-D3(BJ)": 50.7, "r²SCAN-D4": 49.6, "LC-ωPBE-D3(BJ)": 51.3, "ωB97M-V in C-PCM": 54.1}, "energy_without_thermal_terms_by_ωB97M-V_kJ_per_mol": -26.8, "centre": "Si2", "centre's_charge": 1.74, "centre's_neighbours": [{"atoms": "Si2–N5", "group": "N(Si)(Si), which leaves", "length_ang": 1.772, "bond_order": 0.67, "charge": -1.32, "hydrogen_bonds_accepted": 0}, {"atoms": "Si2–N1", "group": "NH₂", "length_ang": 1.717, "bond_order": 0.81, "charge": -1.02, "hydrogen_bonds_accepted": 0, "angle_from_the_leaving_atom": 102}, {"atoms": "Si2–N3", "group": "NH₂", "length_ang": 1.742, "bond_order": 0.75, "charge": -0.99, "hydrogen_bonds_accepted": 1, "angle_from_the_leaving_atom": 103}, {"atoms": "Si2–O4", "group": "OH", "length_ang": 1.663, "bond_order": 0.71, "charge": -0.89, "hydrogen_bonds_accepted": 0, "angle_from_the_leaving_atom": 98}, {"atoms": "Si2–O8", "group": "OH", "length_ang": 2.546, "bond_order": 0.16, "charge": -0.94, "hydrogen_bonds_accepted": 2, "angle_from_the_leaving_atom": 174}]}, {"point": "intermediate 1", "what": "an adduct", "molecules": "Si₃H₁₂N₃O₂⁻ + C₄H₁₂N⁺ + 3 H₂O", "free_energy_at_25_C_kJ_per_mol": {"ωB97M-V": 19.2, "PBE0-D3(BJ)": 19.5, "r²SCAN-D4": 18.3, "LC-ωPBE-D3(BJ)": 21.4, "ωB97M-V in C-PCM": 21.5}, "energy_without_thermal_terms_by_ωB97M-V_kJ_per_mol": -74.5, "centre": "Si2", "centre's_charge": 1.73, "centre's_neighbours": [{"atoms": "Si2–N5", "group": "N(Si)(Si), which leaves", "length_ang": 1.795, "bond_order": 0.64, "charge": -1.32, "hydrogen_bonds_accepted": 0}, {"atoms": "Si2–N1", "group": "NH₂", "length_ang": 1.768, "bond_order": 0.73, "charge": -0.99, "hydrogen_bonds_accepted": 1, "angle_from_the_leaving_atom": 119}, {"atoms": "Si2–N3", "group": "NH₂", "length_ang": 1.773, "bond_order": 0.71, "charge": -0.98, "hydrogen_bonds_accepted": 1, "angle_from_the_leaving_atom": 118}, {"atoms": "Si2–O4", "group": "OH", "length_ang": 1.816, "bond_order": 0.5, "charge": -0.89, "hydrogen_bonds_accepted": 1, "angle_from_the_leaving_atom": 91}, {"atoms": "Si2–O15", "group": "OH", "length_ang": 1.79, "bond_order": 0.53, "charge": -0.95, "hydrogen_bonds_accepted": 0, "angle_from_the_leaving_atom": 92}]}, {"point": "saddle 2", "what": "Between the two ends of its descents, Si2–N5 breaks and H46 moves from O16 to N5.", "unstable_mode_per_cm": "173i", "that_mode_mostly_changes": ["Si2–N5"], "free_energy_at_25_C_kJ_per_mol": {"ωB97M-V": 49.3, "PBE0-D3(BJ)": 51.9, "r²SCAN-D4": 48.1, "LC-ωPBE-D3(BJ)": 59.4, "ωB97M-V in C-PCM": 46.7}, "energy_without_thermal_terms_by_ωB97M-V_kJ_per_mol": -35.5, "centre": "Si2", "centre's_charge": 1.78, "centre's_neighbours": [{"atoms": "Si2–N5", "group": "N(Si)(Si), which leaves", "length_ang": 2.433, "bond_order": 0.23, "charge": -1.36, "hydrogen_bonds_accepted": 0}, {"atoms": "Si2–N1", "group": "NH₂", "length_ang": 1.718, "bond_order": 0.81, "charge": -1.04, "hydrogen_bonds_accepted": 0, "angle_from_the_leaving_atom": 85}, {"atoms": "Si2–N3", "group": "NH₂", "length_ang": 1.753, "bond_order": 0.72, "charge": -1.0, "hydrogen_bonds_accepted": 1, "angle_from_the_leaving_atom": 85}, {"atoms": "Si2–O4", "group": "OH", "length_ang": 1.696, "bond_order": 0.67, "charge": -0.96, "hydrogen_bonds_accepted": 0, "angle_from_the_leaving_atom": 173}, {"atoms": "Si2–O16", "group": "OH", "length_ang": 1.683, "bond_order": 0.67, "charge": -0.87, "hydrogen_bonds_accepted": 1, "angle_from_the_leaving_atom": 77}], "other_changing_bonds": [{"atoms": "N5–H46", "length_ang": 1.995, "bond_order": 0.04}]}, {"point": "the products' complex", "molecules": "SiH₅N₂O₂⁻ + C₄H₁₂N⁺ + Si₂H₇N + 3 H₂O", "free_energy_at_25_C_kJ_per_mol": {"ωB97M-V": -28.9, "PBE0-D3(BJ)": -28.9, "r²SCAN-D4": -32.9, "LC-ωPBE-D3(BJ)": -25.5, "ωB97M-V in C-PCM": -30.8}, "energy_without_thermal_terms_by_ωB97M-V_kJ_per_mol": -96.6, "centre": "Si2", "centre's_charge": 1.78, "centre's_neighbours": [{"atoms": "Si2–N5", "group": "NH(Si)(Si), which leaves", "length_ang": 3.562, "bond_order": 0, "charge": -1.19, "hydrogen_bonds_accepted": 0}, {"atoms": "Si2–N1", "group": "NH₂", "length_ang": 1.721, "bond_order": 0.8, "charge": -1.06, "hydrogen_bonds_accepted": 0}, {"atoms": "Si2–N3", "group": "NH₂", "length_ang": 1.742, "bond_order": 0.73, "charge": -1.03, "hydrogen_bonds_accepted": 1}, {"atoms": "Si2–O4", "group": "OH", "length_ang": 1.679, "bond_order": 0.69, "charge": -0.92, "hydrogen_bonds_accepted": 0}, {"atoms": "Si2–O8", "group": "O", "length_ang": 1.601, "bond_order": 0.91, "charge": -1.06, "hydrogen_bonds_accepted": 3}], "imaginary_modes_counted_as_real_per_cm": ["18i"]}], "barrier": {"at_25_C_kJ_per_mol": {"ωB97M-V": 57.2, "PBE0-D3(BJ)": 65.6, "r²SCAN-D4": 61.7, "LC-ωPBE-D3(BJ)": 67.4, "ωB97M-V in C-PCM": 58.8}, "range_over_the_methods_kJ_per_mol": 10.2, "that_range_as_percent_of_ωB97M-V's_barrier": 18, "by_ωB97M-V_it_runs": "from the reactants' complex to saddle 2", "its_parts_by_ωB97M-V_kJ_per_mol": {"energy_in_a_vacuum": 23.2, "the_continuum": 25.0, "zero_point_energy": 2.7, "thermal_enthalpy": -4.1, "minus_T_times_entropy": 10.4}, "the_same_rise_by_the_structures'_B3LYP-D4_kJ_per_mol": 83.1}, "rates": [{"celsius": 25, "barrier_by_ωB97M-V_kJ_per_mol": 57.2, "log10_of_the_rate_per_second_with_1_mol_per_L_of_etchant_with_its_parts_together": {"ωB97M-V": 2.8, "PBE0-D3(BJ)": 1.3, "r²SCAN-D4": 2.0, "LC-ωPBE-D3(BJ)": 1.0, "ωB97M-V in C-PCM": 2.5}}, {"celsius": 80, "barrier_by_ωB97M-V_kJ_per_mol": 61.8, "log10_of_the_rate_per_second_with_1_mol_per_L_of_etchant_with_its_parts_together": {"ωB97M-V": 3.7, "PBE0-D3(BJ)": 3.0, "r²SCAN-D4": 3.6, "LC-ωPBE-D3(BJ)": 2.2, "ωB97M-V in C-PCM": 3.1}}], "another_path": {"mechanism": "associative: the centre takes a new group, and the bond breaks afterwards", "points": ["the reactants' complex", "saddle 1", "intermediate 1", {"point": "saddle 3", "what": "Between the two ends of its descents, H43 moves from O8 to N1.", "unstable_mode_per_cm": "818i", "that_mode_mostly_changes": ["O8–H43", "N1–H43"], "free_energy_at_25_C_kJ_per_mol": {"ωB97M-V": 36.5, "PBE0-D3(BJ)": 32.6, "r²SCAN-D4": 27.6, "LC-ωPBE-D3(BJ)": 37.0, "ωB97M-V in C-PCM": 35.1}, "energy_without_thermal_terms_by_ωB97M-V_kJ_per_mol": -42.9, "centre": "Si2", "centre's_charge": 1.75, "centre's_neighbours": [{"atoms": "Si2–N5", "group": "N(Si)(Si), which leaves", "length_ang": 1.774, "bond_order": 0.68, "charge": -1.32, "hydrogen_bonds_accepted": 0}, {"atoms": "Si2–N1", "group": "NH₃", "length_ang": 1.839, "bond_order": 0.58, "charge": -0.85, "hydrogen_bonds_accepted": 0, "angle_from_the_leaving_atom": 115}, {"atoms": "Si2–N3", "group": "NH₂", "length_ang": 1.757, "bond_order": 0.76, "charge": -1.0, "hydrogen_bonds_accepted": 1, "angle_from_the_leaving_atom": 124}, {"atoms": "Si2–O4", "group": "OH", "length_ang": 1.796, "bond_order": 0.52, "charge": -0.9, "hydrogen_bonds_accepted": 1, "angle_from_the_leaving_atom": 93}, {"atoms": "Si2–O15", "group": "OH", "length_ang": 1.773, "bond_order": 0.55, "charge": -0.94, "hydrogen_bonds_accepted": 0, "angle_from_the_leaving_atom": 90}], "other_changing_bonds": [{"atoms": "N1–H43", "length_ang": 1.223, "bond_order": 0.51}, {"atoms": "O8–H43", "length_ang": 1.304, "bond_order": 0.36}]}, {"point": "intermediate 2", "what": "an adduct", "molecules": "Si₃H₁₃N₃O₂ + C₄H₁₂N⁺ + OH⁻ + 2 H₂O", "free_energy_at_25_C_kJ_per_mol": {"ωB97M-V": 4.0, "PBE0-D3(BJ)": 6.3, "r²SCAN-D4": 0.8, "LC-ωPBE-D3(BJ)": 6.2, "ωB97M-V in C-PCM": -2.7}, "energy_without_thermal_terms_by_ωB97M-V_kJ_per_mol": -76.3, "centre": "Si2", "centre's_charge": 1.74, "centre's_neighbours": [{"atoms": "Si2–N5", "group": "N(Si)(Si), which leaves", "length_ang": 1.854, "bond_order": 0.57, "charge": -1.32, "hydrogen_bonds_accepted": 0}, {"atoms": "Si2–N1", "group": "NH₃", "length_ang": 2.047, "bond_order": 0.39, "charge": -0.76, "hydrogen_bonds_accepted": 0, "angle_from_the_leaving_atom": 177}, {"atoms": "Si2–N3", "group": "NH₂", "length_ang": 1.733, "bond_order": 0.78, "charge": -1.03, "hydrogen_bonds_accepted": 0, "angle_from_the_leaving_atom": 95}, {"atoms": "Si2–O4", "group": "OH", "length_ang": 1.659, "bond_order": 0.72, "charge": -0.94, "hydrogen_bonds_accepted": 0, "angle_from_the_leaving_atom": 92}, {"atoms": "Si2–O15", "group": "OH", "length_ang": 1.702, "bond_order": 0.67, "charge": -0.93, "hydrogen_bonds_accepted": 0, "angle_from_the_leaving_atom": 95}]}, {"point": "saddle 4", "what": "Between the two ends of its descents, Si2–N5 breaks and H21 moves from O4 to O8.", "unstable_mode_per_cm": "184i", "that_mode_mostly_changes": ["Si2–N5"], "free_energy_at_25_C_kJ_per_mol": {"ωB97M-V": 57.9, "PBE0-D3(BJ)": 60.0, "r²SCAN-D4": 51.6, "LC-ωPBE-D3(BJ)": 68.3, "ωB97M-V in C-PCM": 53.0}, "energy_without_thermal_terms_by_ωB97M-V_kJ_per_mol": -15.2, "centre": "Si2", "centre's_charge": 1.76, "centre's_neighbours": [{"atoms": "Si2–N5", "group": "N(Si)(Si), which leaves", "length_ang": 2.515, "bond_order": 0.19, "charge": -1.37, "hydrogen_bonds_accepted": 0}, {"atoms": "Si2–N1", "group": "NH₃", "length_ang": 1.917, "bond_order": 0.47, "charge": -0.77, "hydrogen_bonds_accepted": 0, "angle_from_the_leaving_atom": 167}, {"atoms": "Si2–N3", "group": "NH₂", "length_ang": 1.724, "bond_order": 0.78, "charge": -1.05, "hydrogen_bonds_accepted": 0, "angle_from_the_leaving_atom": 88}, {"atoms": "Si2–O4", "group": "O", "length_ang": 1.584, "bond_order": 0.98, "charge": -1.1, "hydrogen_bonds_accepted": 1, "angle_from_the_leaving_atom": 90}, {"atoms": "Si2–O15", "group": "OH", "length_ang": 1.677, "bond_order": 0.7, "charge": -0.94, "hydrogen_bonds_accepted": 0, "angle_from_the_leaving_atom": 76}], "other_changing_bonds": [{"atoms": "O4–H21", "length_ang": 1.459, "bond_order": 0.23}, {"atoms": "O8–H21", "length_ang": 1.05, "bond_order": 0.62}]}, "the products' complex"], "barrier_at_25_C_kJ_per_mol": {"ωB97M-V": 65.8, "PBE0-D3(BJ)": 73.7, "r²SCAN-D4": 63.7, "LC-ωPBE-D3(BJ)": 76.3, "ωB97M-V in C-PCM": 58.8}}, "net_reaction": {"about": "That bond's reaction with the neutral reagent, between separate molecules in the continuum with no explicit water, each at 1 mol/L but for water, which is pure. Against eight measured equilibria, ωB97M-V's net reactions are 28 kJ/mol (109%) too favourable for the four in which HF replaces a borate's OH, and 6 (47%) off on average for the rest.", "smiles": "N[Si](N)(O)N([SiH3])[SiH3] + O >> N[Si](N)(O)O + [SiH3]N[SiH3]", "free_energy_at_25_C_kJ_per_mol": {"ωB97M-V": -39.5, "PBE0-D3(BJ)": -36.3, "r²SCAN-D4": -42.3, "LC-ωPBE-D3(BJ)": -33.7, "CCSD(T)": -39.2, "ωB97M-V in C-PCM": -41.5}, "energy_without_thermal_terms_by_ωB97M-V_kJ_per_mol": -18.7}, "other_saddles_or_held_points": {"about": "These are the structures' own B3LYP-D4 energies, with no thermal terms, above the reactants' complex. None is on the paths above.", "list": [{"between": ["intermediate 2", "a side reaction's product"], "is_a_saddle": true, "energy_kJ_per_mol": 74.1, "changing_bonds_ang": ["Si–O 2.60", "O–H 1.23", "O–H 1.20"]}, {"between": ["the products' complex", "a side reaction's product"], "is_a_saddle": true, "energy_kJ_per_mol": 75.4, "changing_bonds_ang": ["N–Si 1.93", "Si–N 2.50", "N–H 2.00"]}, {"between": ["the products' complex", "an adduct"], "is_a_saddle": true, "energy_kJ_per_mol": 84.7, "changing_bonds_ang": ["Si–N 2.41"]}, {"between": ["the reactants' complex", "a side reaction's product"], "is_a_saddle": true, "energy_kJ_per_mol": 89.3, "changing_bonds_ang": ["Si–O 2.41", "O–Si 2.88"]}]}, "starts_in_the_search": 8734, "series": ["Si–N(SiH₃)₂, with NH₂ or OH on the centre, in which what changes is the number of OH groups on the centre", "Si(NH₂)₂(OH)–N(SiH₃)₂ with each etchant"], "structures_ang": {"the separate cluster": ["N 1.987 1.061 -0.650", "Si 0.442 0.920 0.064", "N -0.591 1.899 -0.873", "O 0.625 1.279 1.675", "N -0.298 -0.651 0.162", "Si -0.706 -1.479 -1.315", "Si -0.677 -1.384 1.695", "H 2.804 0.683 -0.176", "H 2.095 1.005 -1.660", "H -1.601 1.843 -0.770", "H -0.300 2.818 -1.198", "H 1.101 2.090 1.905", "H -0.417 -2.929 -1.187", "H 0.102 -0.922 -2.426", "H -2.144 -1.333 -1.663", "H 0.535 -1.674 2.501", "H -1.361 -2.672 1.405", "H -1.596 -0.552 2.509"], "the reactants' complex": ["N -2.527 0.754 2.235", "Si -1.106 0.277 1.339", "N -0.401 1.816 0.910", "O -1.500 -0.664 0.119", "N 0.061 -0.597 2.336", "Si 1.046 0.282 3.457", "Si 0.136 -2.320 2.151", "O -2.150 0.068 -2.289", "C 1.426 -1.537 -2.080", "N 2.228 -0.293 -1.839", "C 1.395 0.906 -2.179", "C 3.454 -0.311 -2.701", "C 2.635 -0.233 -0.398", "O -1.832 2.686 -1.386", "O -3.975 2.514 0.515", "O -3.516 -2.350 0.320", "H -2.368 1.269 3.103", "H -3.176 -0.007 2.441", "H 0.590 1.840 0.673", "H -0.606 2.602 1.528", "H -3.079 -0.177 -2.401", "H 0.263 1.381 4.079", "H 2.236 0.900 2.810", "H 1.534 -0.620 4.529", "H 0.715 -2.747 0.853", "H 1.004 -2.870 3.225", "H -1.204 -2.948 2.279", "H -1.909 -0.225 -1.348", "H 2.046 -2.405 -1.825", "H 1.140 -1.567 -3.137", "H 0.536 -1.502 -1.442", "H 0.498 0.897 -1.552", "H 1.987 1.808 -1.985", "H 1.118 0.848 -3.238", "H 3.140 -0.356 -3.751", "H 4.049 -1.194 -2.441", "H 4.026 0.605 -2.512", "H 3.199 0.692 -0.232", "H 3.256 -1.108 -0.175", "H 1.734 -0.246 0.223", "H -1.266 2.422 -0.613", "H -1.991 1.826 -1.840", "H -3.322 2.649 -0.205", "H -3.504 1.902 1.139", "H -3.282 -2.953 1.040", "H -2.738 -1.715 0.265"], "saddle 1": ["N -1.941 0.655 0.285", "Si -0.825 0.156 1.490", "N -1.423 0.134 3.126", "O 0.255 -1.071 1.188", "N 0.321 1.507 1.506", "Si -0.291 3.123 1.360", "Si 2.007 1.180 1.752", "O -2.251 -1.953 1.435", "C -0.437 0.110 -3.399", "N 1.007 0.220 -3.010", "C 1.220 1.481 -2.228", "C 1.388 -0.960 -2.168", "C 1.854 0.249 -4.246", "O -1.929 -2.666 -1.036", "O 0.265 -1.410 4.695", "O -1.202 -3.494 3.297", "H -1.581 1.112 -0.549", "H -2.705 0.030 0.045", "H -2.290 -0.379 3.274", "H -1.503 1.055 3.558", "H -3.180 -1.756 1.622", "H -1.520 3.303 2.174", "H 0.731 4.088 1.839", "H -0.624 3.492 -0.042", "H 2.657 0.522 0.591", "H 2.243 0.329 2.946", "H 2.709 2.472 1.970", "H -2.076 -2.374 -0.067", "H -1.043 0.085 -2.487", "H -0.574 -0.815 -3.972", "H -0.700 0.982 -4.010", "H 2.284 1.556 -1.975", "H 0.620 1.431 -1.315", "H 0.911 2.331 -2.847", "H 2.448 -0.868 -1.901", "H 0.770 -0.959 -1.263", "H 1.217 -1.873 -2.751", "H 1.562 1.118 -4.847", "H 1.686 -0.678 -4.806", "H 2.905 0.328 -3.944", "H -1.375 -1.972 -1.419", "H -0.159 -1.945 1.234", "H -0.303 -0.799 4.138", "H 1.161 -1.291 4.346", "H -0.649 -2.877 3.816", "H -1.639 -2.908 2.598"], "intermediate 1": ["N -0.567 1.006 3.285", "Si -0.250 1.112 1.549", "N -1.516 0.920 0.323", "O 0.020 -0.683 1.596", "N 1.434 1.390 0.996", "Si 2.669 0.286 1.479", "Si 1.775 2.799 0.058", "O -3.201 0.197 3.775", "C 1.739 -2.328 -2.050", "N 0.720 -1.472 -2.740", "C 0.870 -1.612 -4.225", "C 0.926 -0.039 -2.352", "C -0.654 -1.914 -2.333", "O -2.006 -2.155 2.657", "O -0.629 2.862 1.526", "O -4.113 0.896 1.238", "H -0.466 1.863 3.824", "H -0.103 0.246 3.780", "H -1.631 1.718 -0.299", "H -1.482 0.073 -0.240", "H 0.194 -1.068 0.726", "H 2.742 -0.968 0.683", "H 3.989 0.957 1.305", "H 2.574 -0.088 2.913", "H 3.091 2.600 -0.616", "H 0.784 3.016 -1.025", "H 1.902 4.065 0.832", "H -3.663 0.465 2.948", "H 1.615 -2.208 -0.967", "H 2.738 -1.995 -2.356", "H 1.575 -3.371 -2.344", "H 1.878 -1.284 -4.504", "H 0.115 -0.983 -4.711", "H 0.721 -2.665 -4.493", "H 1.931 0.265 -2.666", "H 0.827 0.050 -1.266", "H 0.166 0.571 -2.854", "H -0.734 -1.840 -1.243", "H -1.389 -1.259 -2.816", "H -0.794 -2.953 -2.654", "H -1.256 -1.641 2.256", "H -2.533 -1.460 3.103", "H -2.271 0.535 3.626", "H -0.162 3.369 2.203", "H -4.421 1.811 1.157", "H -3.154 0.916 0.920"], "saddle 2": ["N -2.482 3.032 0.366", "Si -1.212 2.133 1.096", "N -1.424 1.343 2.646", "O -0.277 3.455 1.600", "N -2.359 0.192 0.182", "Si -2.407 -1.240 1.076", "Si -3.097 0.408 -1.322", "O 0.960 0.057 3.244", "C -0.011 -2.336 -1.689", "N 1.432 -1.933 -1.657", "C 1.853 -1.678 -0.240", "C 1.615 -0.688 -2.472", "C 2.271 -3.034 -2.233", "O 2.242 2.471 2.602", "O 2.594 1.924 -0.121", "O -0.048 1.420 0.111", "H -3.416 2.644 0.280", "H -2.520 4.028 0.573", "H -1.385 2.006 3.422", "H -2.251 0.764 2.777", "H 0.595 3.209 1.973", "H -3.004 -2.395 0.334", "H -1.058 -1.704 1.522", "H -3.201 -1.137 2.345", "H -3.502 -0.881 -1.972", "H -4.349 1.232 -1.298", "H -2.209 1.092 -2.313", "H 0.061 0.432 3.005", "H -0.137 -3.238 -1.079", "H -0.296 -2.532 -2.729", "H -0.608 -1.513 -1.281", "H 1.231 -0.876 0.172", "H 2.907 -1.380 -0.240", "H 1.714 -2.601 0.335", "H 1.311 -0.902 -3.503", "H 2.672 -0.399 -2.434", "H 0.989 0.103 -2.045", "H 1.954 -3.209 -3.267", "H 2.122 -3.937 -1.629", "H 3.322 -2.722 -2.202", "H 1.873 1.600 2.876", "H 2.524 2.323 1.672", "H 2.700 2.713 -0.673", "H 1.619 1.743 -0.114", "H 1.147 -0.597 2.553", "H -0.457 0.610 -0.249"], "the products' complex": ["N 0.445 -4.113 -1.556", "Si -0.135 -2.493 -1.532", "N 0.916 -1.658 -2.643", "O -1.702 -2.685 -2.104", "N -2.171 0.340 -0.811", "Si -1.904 1.145 -2.313", "Si -3.526 0.439 0.250", "O -0.159 -1.657 -0.168", "C -0.195 2.976 0.855", "N 0.944 2.142 1.360", "C 1.626 1.470 0.206", "C 1.926 3.020 2.075", "C 0.418 1.106 2.307", "O 2.075 -1.889 1.199", "O -1.668 -2.223 1.903", "O 3.441 -1.690 -1.268", "H -0.126 -4.846 -1.140", "H 1.429 -4.283 -1.355", "H -1.099 -2.014 1.098", "H 0.983 -2.023 -3.593", "H -2.328 -2.008 -1.807", "H -0.457 1.443 -2.466", "H -2.679 2.410 -2.337", "H -2.314 0.343 -3.498", "H -4.315 -0.820 0.305", "H -3.104 0.758 1.639", "H -4.415 1.520 -0.246", "H -1.408 -0.297 -0.504", "H 0.202 3.724 0.159", "H -0.904 2.314 0.346", "H -0.675 3.464 1.711", "H 0.906 0.811 -0.290", "H 2.467 0.885 0.592", "H 1.980 2.244 -0.485", "H 2.747 2.396 2.444", "H 2.302 3.768 1.367", "H 1.412 3.510 2.910", "H -0.074 1.618 3.143", "H -0.297 0.474 1.770", "H 1.259 0.503 2.667", "H 2.079 -2.800 1.527", "H 1.200 -1.798 0.700", "H 0.829 -0.643 -2.688", "H -1.639 -1.419 2.440", "H 2.616 -1.695 -1.817", "H 3.094 -1.770 -0.352"], "saddle 3": ["N -0.022 1.597 1.210", "Si 0.259 2.273 -0.477", "N -1.047 2.980 -1.415", "O -0.171 0.623 -1.041", "N 1.927 2.128 -1.063", "Si 2.603 0.555 -1.311", "Si 2.835 3.578 -1.338", "O -2.442 1.503 1.932", "C -1.437 -4.022 0.657", "N -0.069 -3.430 0.500", "C 0.965 -4.470 0.810", "C 0.085 -2.275 1.444", "C 0.110 -2.954 -0.910", "O -2.658 -0.232 -0.137", "O 0.651 3.851 0.230", "O -3.202 3.577 0.405", "H 0.492 2.132 1.911", "H 0.280 0.623 1.286", "H -0.937 3.941 -1.734", "H -1.486 2.424 -2.146", "H -0.235 0.550 -2.003", "H 2.126 -0.148 -2.532", "H 4.076 0.710 -1.472", "H 2.402 -0.346 -0.149", "H 3.991 3.216 -2.211", "H 2.074 4.610 -2.086", "H 3.431 4.201 -0.127", "H -2.493 1.326 2.882", "H -2.178 -3.249 0.423", "H -1.553 -4.361 1.693", "H -1.533 -4.867 -0.035", "H 0.817 -4.811 1.842", "H 1.958 -4.017 0.696", "H 0.842 -5.304 0.109", "H 1.081 -1.839 1.300", "H -0.027 -2.648 2.469", "H -0.690 -1.536 1.217", "H -0.647 -2.190 -1.118", "H 1.114 -2.528 -1.008", "H -0.011 -3.811 -1.583", "H -1.781 0.014 -0.513", "H -2.697 0.320 0.686", "H -1.188 1.575 1.581", "H -0.092 4.463 0.312", "H -3.027 2.867 1.078", "H -2.495 3.399 -0.265"], "intermediate 2": ["N -0.366 -0.681 2.916", "Si 0.510 0.719 1.705", "N 1.725 -0.474 1.381", "O -0.899 0.841 0.838", "N 1.327 2.044 0.699", "Si 3.036 2.229 0.721", "Si 0.296 3.130 -0.153", "O -3.057 -0.527 1.325", "C -0.038 -1.912 -1.436", "N 0.264 -1.048 -2.624", "C 0.587 -1.912 -3.804", "C 1.436 -0.164 -2.318", "C -0.934 -0.203 -2.935", "O -3.174 0.435 3.731", "O 0.583 1.593 3.164", "O -1.913 -2.848 1.306", "H -1.190 -0.290 3.387", "H 0.274 -0.994 3.649", "H 2.270 -0.432 0.526", "H 1.644 -1.435 1.698", "H -1.735 0.303 1.036", "H 3.430 3.568 0.206", "H 3.597 2.098 2.093", "H 3.753 1.230 -0.125", "H -0.351 2.571 -1.368", "H -0.774 3.720 0.696", "H 1.118 4.279 -0.637", "H -3.773 -0.345 0.701", "H -0.892 -2.554 -1.681", "H -0.274 -1.263 -0.587", "H 0.848 -2.519 -1.214", "H 1.463 -2.523 -3.559", "H 0.802 -1.264 -4.662", "H -0.278 -2.551 -4.015", "H 2.301 -0.800 -2.096", "H 1.193 0.459 -1.451", "H 1.636 0.461 -3.196", "H -0.699 0.430 -3.799", "H -1.777 -0.866 -3.163", "H -1.158 0.416 -2.059", "H -3.065 1.394 3.659", "H -3.206 0.099 2.771", "H -0.690 -1.515 2.412", "H 0.965 2.472 3.029", "H -2.378 -3.400 1.951", "H -2.436 -1.972 1.280"], "saddle 4": ["N -0.474 -0.643 3.156", "Si 0.305 0.513 1.839", "N 1.579 -0.584 1.459", "O -0.905 0.675 0.831", "N 1.566 2.288 0.581", "Si 3.238 2.182 0.526", "Si 0.540 3.335 -0.239", "O -3.003 -0.686 1.005", "C -0.147 -1.907 -1.451", "N 0.185 -0.970 -2.574", "C 0.524 -1.758 -3.802", "C 1.357 -0.118 -2.185", "C -1.000 -0.095 -2.854", "O -3.361 0.158 3.580", "O 0.587 1.695 2.994", "O -1.648 -2.965 1.614", "H -1.356 -0.248 3.518", "H 0.134 -0.823 3.960", "H 2.234 -0.374 0.713", "H 2.050 -1.078 2.214", "H -2.134 -0.107 0.889", "H 3.923 3.373 -0.079", "H 3.859 2.012 1.879", "H 3.762 1.011 -0.257", "H -0.134 2.776 -1.455", "H -0.578 3.851 0.612", "H 1.234 4.569 -0.748", "H -3.560 -0.524 0.231", "H -1.013 -2.511 -1.748", "H -0.374 -1.310 -0.562", "H 0.722 -2.549 -1.268", "H 1.394 -2.388 -3.581", "H 0.756 -1.058 -4.613", "H -0.339 -2.379 -4.068", "H 2.207 -0.778 -1.974", "H 1.097 0.464 -1.295", "H 1.593 0.550 -3.022", "H -0.740 0.593 -3.667", "H -1.841 -0.734 -3.147", "H -1.241 0.464 -1.944", "H -3.507 1.115 3.577", "H -3.378 -0.104 2.627", "H -0.725 -1.555 2.744", "H 1.064 2.394 2.499", "H -2.204 -3.543 2.157", "H -2.246 -2.230 1.327"]}, "run_times": ["search by a learned potential (OrbMol-v2) plus a model of solvation (46 atoms): 1,423 s on 32 vCPUs (Intel Xeon).", "convergence of saddles, with the descents to their ends, by B3LYP-D4 in C-PCM water, in PySCF, 7 runs (46 atoms): 1,441 to 3,582 s each on 16 vCPUs (AMD EPYC, Intel Xeon).", "relaxation of the lowest candidates by B3LYP-D4 in C-PCM water, in PySCF, 5 runs (46 atoms): 103 to 1,510 s each on 16 vCPUs (AMD EPYC, Intel Xeon).", "vibrations by B3LYP-D4 in C-PCM water, in PySCF, 16 runs (46 atoms): 1,187 to 2,733 s each on 32 vCPUs (AMD EPYC, Intel Xeon).", "search by a learned potential (OrbMol-v2) plus a model of solvation, 3 runs (11 to 28 atoms): 59 to 2,044 s each on 16 vCPUs (AMD EPYC, Intel Xeon).", "relaxation of the lowest candidates by B3LYP-D4 in C-PCM water, in PySCF, 2 runs (18 to 28 atoms): 172 to 419 s each on 8 vCPUs (AMD EPYC).", "vibrations by B3LYP-D4 in C-PCM water, in PySCF, 2 runs (18 to 28 atoms): 368 to 659 s each on 16 vCPUs (AMD EPYC).", "search by a learned potential (OrbMol-v2) plus a model of solvation, 2 runs (3 to 10 atoms): 10 to 133 s each on 4 vCPUs (AMD EPYC).", "relaxation of the lowest candidates by B3LYP-D4 in C-PCM water, in PySCF, 3 runs (3 to 11 atoms): 17 to 113 s each on 4 vCPUs (AMD EPYC).", "vibrations by B3LYP-D4 in C-PCM water, in PySCF, 3 runs (3 to 11 atoms): 7 to 155 s each on 4 vCPUs (AMD EPYC).", "def2-TZVPD single points in PySCF, in four functionals in SMD water, and in ωB97M-V also in C-PCM and a vacuum, 8 runs (46 atoms): 744 to 1,737 s each on 16 vCPUs (AMD EPYC, Intel Xeon).", "def2-TZVPD single points in PySCF, in four functionals in SMD water, and in ωB97M-V also in C-PCM and a vacuum, 5 runs (3 to 28 atoms): 18 to 758 s each on 4 vCPUs (AMD EPYC)."]}